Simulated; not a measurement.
{"property": "how strain changes a point defect's energies", "host": "B20 CoSi", "formula": "CoSi", "defect": "S on a site of Si", "symbol": "S_Si", "method": "Plane-wave PAW DFT, in a supercell of 128 sites with 4×4×4 k-points, Methfessel–Paxton smearing of 0.2 eV and the defect's own symmetry, at 0 K and without vibrations, dispersion or spin–orbit coupling. It started on that site and was rattled and relaxed, and no other site was searched. PBEsol relaxed the atoms to 0.005 eV/Å without strain, and to 0.01 at each strain of the series. r²SCAN and RPBE each moved the atoms again, without strain. Each method has its own lattice and elastic constants, and its cutoff's middle is 390 eV in PBEsol, 570 eV in r²SCAN and 390 eV in RPBE. Each relaxed cell was searched for lower electronic states of that symmetry. A strained one starts from the unstrained structure and magnetic order, so another form may come lower under strain. Dipoles come from the stress less the perfect supercell's, averaged over the defect's own symmetry.", "known_error": "On about 4×4×4 k-points the main method (PBEsol, or RPBE in Fe, Co and Ni) missed 63 measured volumes of solutes and vacancies in elemental metals by just over 25% of their mean size on average, with every clear sign right, which narrowly fails a mark that was set beforehand. It was worst in iron and for both vacancies that were checked, whose contractions came out about twice the measured ones. No compound was checked. The series' departures from straight lines depend on the k-mesh, and are unsure.", "definitions": "Strain and stress are positive in tension. The conventional cell's a lies along x and its b in the plane of x and y, and tensors are listed as xx, yy, zz, yz, xz and xy. The elastic dipole is minus the formation energy's slope in the strain, with the atoms' chemical potentials fixed. The relaxation volume is that energy's slope in the pressure, where 1 Å³ is 6.24 meV/GPa. It's the crystal's change of volume at a fixed number of sites. An atom's listed neighbours are only its nearest, and may leave out bonds that are over about a tenth longer. Under biaxial strain the crystal is a film on the named plane with a free face, and under uniaxial stress a bar along the named direction with free sides, both by linear elasticity.", "notes": [], "host_crystal": {"space_group": "P2_13", "a_b_c_Å": {"PBEsol": [4.385, 4.385, 4.385], "r²SCAN": [4.382, 4.382, 4.382], "RPBE": [4.458, 4.458, 4.458]}, "volume_per_atom_Å3": {"PBEsol": 10.54, "r²SCAN": 10.52, "RPBE": 11.08}, "bulk_modulus_GPa": {"PBEsol": 241, "r²SCAN": 246, "RPBE": 208}, "elastic_constants_in_PBEsol_GPa": {"C11": 406, "C12": 159, "C44": 131}}, "structure_in_PBEsol": {"point_group_within_0.04_Å": "3", "in_words": "One S has 7 Co at 2.23 to 2.37 Å, and lies on a site of Si, which in the perfect crystal has 7 neighbours at a mean 2.35 Å.", "nearest_atoms_Å": ["S 0.00 0.00 0.00", "Co -2.07 0.07 -0.82", "Co 0.07 -0.82 -2.07", "Co -0.82 -2.07 0.07", "Co 1.31 1.31 1.31", "Co -0.82 2.23 0.06", "Co 0.06 -0.82 2.23", "Co 2.23 0.06 -0.82"]}, "Bader_charges_and_volumes_in_PBEsol": "S -0.61 e and 12.5 Å³; the perfect host's Co -0.54 e and 11.1 Å³; the perfect host's Si +0.54 e and 10.0 Å³", "elastic_dipole_eV": {"PBEsol": [0.5, 0.5, 0.5, -1.0, -1.0, -1.0], "r²SCAN": [1.4, 1.4, 1.4, -1.0, -1.0, -1.0], "RPBE": [1.3, 1.3, 1.3, -0.9, -0.9, -0.9]}, "relaxation_volume_Å3": {"PBEsol": 0.3, "r²SCAN": 0.9, "RPBE": 1.0}, "slopes_of_the_formation_energy": {"meV_per_%_of_biaxial_strain": {"(0 0 1)": {"PBEsol": -6, "r²SCAN": -17, "RPBE": -16}}, "meV_per_%_of_strain_under_uniaxial_stress": {"[1 0 0]": {"PBEsol": -2, "r²SCAN": -6, "RPBE": -6}}}, "agreement_of_the_methods": "Each of the defect's volumes and slopes has 3 methods. Of the 2 that aren't close to zero, they agree on every sign, and their range is a median 69% of the largest size.", "series_in_PBEsol": {"hydrostatic_pressure": {"volume_change_%": [-1.5, 0.0, 1.5], "pressure_GPa": [3.76, 0.0, -3.48], "defect": {"change_in_formation_energy_meV": [6, 0, -8], "mean_distance_from_S_to_its_7_nearest_Co_Å": [2.283, 2.296, 2.309]}}, "biaxial_strain_on_(0 0 1)": {"strain_%": [-2.0, -1.0, 0.0, 1.0, 2.0], "stress_GPa": [-9.63, -4.6, 0.0, 4.21, 8.05], "volume_change_per_unit_strain": 1.22, "defect": {"change_in_formation_energy_meV": [-20, -2, 0, -14, -45], "mean_distance_from_S_to_its_7_nearest_Co_Å": [2.278, 2.286, 2.296, 2.307, 2.319]}}, "uniaxial_stress_along_[1 0 0]": {"strain_%": [-1.0, 0.0, 1.0], "stress_GPa": [-3.31, 0.0, 3.02], "volume_change_per_unit_strain": 0.44, "defect": {"change_in_formation_energy_meV": [-2, 0, -6], "mean_distance_from_S_to_its_7_nearest_Co_Å": [2.293, 2.296, 2.3]}}}, "run_times": ["PBEsol relaxation, in the DFT code (128 atoms): 36 s on 32 vCPUs (Intel Xeon).", "PBEsol relaxation and search for lower states of the perfect supercell, in the DFT code (128 atoms): 75 s on 32 vCPUs (AMD EPYC).", "PBEsol relaxation and search for lower states, in the DFT code (128 atoms): 669 s on 32 vCPUs (AMD EPYC).", "PBEsol relaxations and searches for lower states under strain of the perfect supercell, in the DFT code, 3 runs (128 atoms): 165 to 366 s each on 32 vCPUs (AMD EPYC).", "PBEsol relaxations and searches for lower states under strain, in the DFT code, 3 runs (128 atoms): 554 to 2,680 s each on 32 vCPUs (Intel Xeon).", "r²SCAN relaxation and search for lower states of the perfect supercell, in the DFT code (128 atoms): 139 s on 32 vCPUs (AMD EPYC).", "r²SCAN relaxation and search for lower states, in the DFT code (128 atoms): 1,261 s on 32 vCPUs (Intel Xeon).", "RPBE relaxation and search for lower states of the perfect supercell, in the DFT code (128 atoms): 73 s on 32 vCPUs (AMD EPYC).", "RPBE relaxation and search for lower states, in the DFT code (128 atoms): 286 s on 32 vCPUs (Intel Xeon)."]}